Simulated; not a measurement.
{"formula": "LaRh3Cu2", "space_group": "P6/mmm", "property": "magnetic moments under pressure", "method": {"name": "r²SCAN, from cells of slightly less and more volume with the shape and atoms relaxed, at 0 K", "program": "dft", "known_error": "In our tests of r²SCAN on three strongly magnetic metals, the net moment's fall with pressure was within 12% of the measured one in two of them, but three times too small in YFe₂, and in 29 crystals whose d ln m/d ln V was 1 or more, another meta-GGA found no magnetic order in half, and typically differed by a factor of two in the rest."}, "caution": "The crystal's structure or ground state is in some doubt; see the notes after the results.", "structure": {"cell": {"a": 5.323, "c": 4.038}, "sites": [["La", "1a", 0, 0, 0], ["Rh", "3g", 0.5, 0, 0.5], ["Cu", "2c", "1/3", "2/3", 0]], "relaxed_in": "r²SCAN", "starting_structure": "a calculated one from the Alexandria database"}, "values": {"log_moment_slope_with_log_volume": 8.87, "hydrostatic_bulk_modulus_GPa": 155}, "ground_state": {"method": "r²SCAN", "program": "dft", "energy_above_hull_meV_per_atom": 17, "magnetic_order": "antiferromagnetic", "kind_of_order_is_decided_in_this_method": false}, "notes_on_the_results": {"notes": ["With 2% less and more volume (steps of 0.02 in ln V), and the shape and atoms relaxed, in the same magnetic order, the pressure changes by +3.24 and −2.94 GPa, which is a bulk modulus of 155 GPa. Each 1% of volume changes a by 0.32% and c by 0.36%.", "The integral of the spin density's size, which is 0.16 μB per atom, changes by −18.83% when squeezed and by +16.63% when stretched, so d ln m/d ln V is 8.87.", "The remaining notes are on the crystal's structure and ground state.", "The magnetic order is undecided, since the lowest states are too close to rank with confidence. Only some starts reach its moments, and DFT often gives such a metal moments that the real one lacks, so this one's may not be real."]}, "run_times": {"this_property": ["r²SCAN relaxation in a fixed cell, 5 runs (12 atoms, 600 k-points, spin-polarised, 1 step): 13 to 35 s each on 16 vCPUs, summing to 1.9 min."]}}